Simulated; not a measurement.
{"material": "amorphous SiO₂/largely crystalline HfO₂ with an oxide layer of 75% W and 25% Mo", "family": "dipole layers between amorphous silica and largely crystalline hafnia", "design": {"dopant": "W", "codopant": "Mo", "share": 25}, "added_cations_1e14_per_cm2": {"Mo": 1.81, "W": 5.44}, "method": "Learned potentials made this structure. NEP89 quenched the two films, and PET-MAD relaxed them, and then, with every mass set to 25 u, melted the middle of the stack at 5000 K, held it at 3200 K for 4.5 ps, cooled it to 1400 K in 9 ps and then to 100 K, and relaxed it. r²SCAN at 500 eV (PAW, Γ point, dipole correction) then relaxed it for up to 12 steps, towards 0.12 eV/Å. Atoms tagged 0 stayed where the potentials put them, and those tagged 2 moved as one body. The undoped stacks' and crystalline oxides' values were calculated beforehand in the DFT code, with the same PAW files. A threshold shift is the vacuum step of a blank, which is the same stack with a layer of HfO₂, less this stack's.", "check_against_measurements": "This method missed its check: for six elements, differences between mean shifts were 0.32 V off, where 0.25 was allowed and predicting no change gives 0.44. That supports a large change's direction, and not its size. The other quantities are unchecked. No measured shift was compared for Mo. No measured shift was compared for W.", "limits": "There is no silicon channel, gate metal or fixed charge, and the layer was put at the interface by hand. The potentials have no explicit long-range electrostatics. PET-MAD's energies favour large dipoles more than r²SCAN's do, so it probably exaggerates differences between layers. The slab's free faces can set its gap. The melt's height is fixed by an assumed volume for each oxide, which the added thickness mostly repeats.", "note": "This is one small glass. Its step scatters from glass to glass by 0.6 to 1.2 V, depending on the layer, so only the mean of many is a prediction. A state's shares are as the DFT code divides it among the atoms, and another division would give other shares.", "zero_of_the_shifts": "The blank only adds HfO₂ to HfO₂, which should shift nothing, yet its vacuum step lies 0.26 ± 0.05 V from that of the stack with no layer, for an unknown cause. So the zero of these shifts is unsure by about that much, and those from the blank were mostly more negative than the measured ones. This layer's mean shift is negative from the blank and positive from the stack with no layer, so the calculation doesn't show which way it moves a threshold.", "threshold_shift_of_all_cells_V": {"mean": -0.197, "standard_error": 0.074, "cells": 125, "mean_from_the_stack_with_no_layer": 0.069}, "r2SCAN": {"vacuum_step_hafnia_less_silica_eV": -1.851, "slab_gap_eV": 2.904, "highest_filled_state_shares": {"Si": 0.0, "O": 0.97, "Hf": 0.0, "W": 0.02, "Mo": 0.0}, "lowest_empty_state_shares": {"Si": 0.0, "O": 0.4, "Hf": 0.02, "W": 0.06, "Mo": 0.52}, "threshold_shift_V": 0.603, "largest_force_left_eV_per_angstrom": 0.102, "dopants": {"Mo": {"effective_coordination_number": 3.66, "oxygen_bond_angstrom": 1.765, "share_of_its_oxygens_on_Si": 0.12, "share_of_its_oxygens_on_Hf": 0.12}, "W": {"effective_coordination_number": 4.02, "oxygen_bond_angstrom": 1.799, "share_of_its_oxygens_on_Si": 0.25, "share_of_its_oxygens_on_Hf": 0.25}}, "Si_O_Si_bridges": 44, "oxygens_on_one_Si": 8, "O_O_bonds": 0}, "structure_from_the_learned_potentials": {"cell_angstrom": [10.5, 10.5, 31.0], "elements": "Si O O O O O O Si O Si O O Si O Si Si O O O O O O O Si O Si Si Si O Si O O Si O Si O O O Si Si O O O O O O Si Si O O O O O O Si Si O O O O O Si Si O O O O Si O Si O Si Hf O O Hf O O Hf Hf Hf O O Hf O O Hf O O O O O O Hf Hf O O Hf O O O O O O O O Hf O O Hf O O Hf Hf O O Hf O O O O O O Hf O Hf O O O Hf O O O Hf Hf Hf Hf O O O O O Hf Hf O W O O O W O O O O O Mo W O O O O Mo O W W O O O O O O O O O W O", "tags": "11101010101011101001100101010110001111101001011000011100110100110100000121111222111222112121221211121112111222122122121122212111121221212121222211111111111111111111111111111111", "positions_angstrom": [[0.728, 5.446, 11.862], [2.408, 0.215, 10.878], [0.265, 4.788, 10.46], [4.388, 4.452, 6.228], [3.502, 7.813, 15.775], [7.135, 4.186, 6.16], [2.118, 2.34, 12.348], [8.097, 5.47, 6.536], [6.767, 2.718, 12.34], [2.338, 1.19, 5.972], [6.318, 1.497, 9.943], [5.652, 2.505, 7.605], [5.762, 7.23, 9.799], [7.061, 6.244, 10.118], [10.051, 3.361, 10.144], [0.326, 8.301, 8.597], [8.408, 8.491, 11.954], [5.387, 7.601, 8.205], [7.51, 8.94, 7.139], [6.952, 0.146, 12.042], [2.282, 5.849, 11.822], [2.685, 3.723, 7.94], [7.8, 0.941, 7.729], [0.579, 2.714, 12.726], [9.202, 10.196, 5.583], [6.153, 1.442, 11.554], [0.176, 9.542, 5.915], [2.452, 7.482, 16.941], [9.549, 5.746, 5.835], [3.115, 1.565, 11.349], [0.649, 2.603, 9.184], [5.148, 8.707, 5.943], [6.307, 1.23, 8.377], [0.181, 9.492, 7.529], [1.89, 9.223, 10.885], [8.404, 3.701, 9.914], [9.649, 8.058, 9.685], [4.495, 6.592, 10.585], [7.459, 4.921, 9.263], [5.132, 10.328, 6.2], [7.492, 3.466, 14.924], [1.743, 5.409, 6.0], [5.978, 4.854, 8.442], [6.833, 5.544, 13.148], [0.517, 6.892, 7.807], [3.305, 2.277, 9.898], [3.523, 6.862, 11.849], [0.481, 6.482, 6.233], [0.49, 7.967, 5.447], [2.345, 2.781, 5.514], [3.814, 0.568, 5.654], [6.136, 8.614, 10.587], [1.709, 8.614, 9.396], [10.17, 9.491, 13.909], [2.765, 4.144, 6.37], [6.256, 7.944, 6.875], [10.047, 2.453, 11.503], [6.238, 8.518, 13.307], [8.501, 5.274, 8.111], [4.582, 1.34, 11.958], [6.557, 0.323, 5.537], [7.849, 10.387, 6.468], [6.925, 9.048, 11.937], [10.298, 6.745, 12.045], [1.267, 0.123, 5.342], [0.431, 9.234, 11.563], [5.297, 0.058, 7.825], [2.272, 2.344, 8.685], [1.971, 1.234, 7.556], [5.749, 4.013, 7.051], [7.004, 6.656, 6.256], [9.802, 8.102, 11.321], [9.955, 2.194, 25.222], [1.578, 6.157, 16.464], [4.526, 4.17, 21.301], [0.501, 5.678, 21.466], [7.383, 2.172, 20.045], [3.557, 3.942, 25.649], [2.114, 7.441, 24.127], [4.705, 5.691, 25.215], [2.973, 7.652, 20.19], [9.766, 0.558, 21.507], [4.572, 7.263, 21.384], [9.953, 5.693, 25.231], [5.955, 5.692, 23.63], [5.997, 0.44, 25.596], [0.515, 2.161, 21.621], [1.795, 3.929, 21.996], [8.805, 7.444, 25.658], [4.197, 9.319, 20.036], [8.808, 0.45, 25.657], [1.836, 0.376, 22.002], [8.806, 3.942, 25.652], [4.704, 9.188, 25.221], [0.337, 9.179, 21.528], [0.704, 9.186, 23.646], [4.373, 2.109, 19.965], [8.288, 4.099, 20.011], [2.098, 5.718, 20.186], [0.748, 3.944, 25.595], [7.083, 7.41, 22.014], [6.356, 4.017, 17.223], [9.82, 3.731, 21.301], [3.232, 9.19, 23.833], [9.467, 9.026, 19.992], [4.594, 0.499, 21.867], [5.626, 9.206, 21.548], [8.484, 2.194, 23.833], [0.748, 0.443, 25.596], [7.37, 7.443, 24.124], [7.087, 0.441, 21.919], [3.556, 7.441, 25.648], [9.955, 9.192, 25.233], [5.802, 5.662, 21.59], [8.483, 9.195, 23.846], [3.229, 5.691, 23.832], [8.256, 0.247, 20.074], [0.711, 2.192, 23.64], [6.99, 5.683, 19.976], [7.069, 3.934, 21.96], [0.703, 5.696, 23.644], [3.235, 2.19, 23.839], [5.998, 3.948, 25.596], [2.973, 3.812, 20.034], [3.557, 0.439, 25.652], [5.83, 2.178, 21.449], [10.088, 3.994, 15.941], [1.309, 8.622, 17.222], [3.817, 4.232, 18.179], [7.371, 0.444, 24.129], [1.797, 7.573, 21.926], [8.482, 5.694, 23.843], [5.996, 7.438, 25.592], [8.324, 7.4, 20.332], [7.368, 3.944, 24.124], [3.164, 0.525, 20.384], [4.703, 2.191, 25.228], [8.698, 3.724, 18.11], [5.957, 2.198, 23.645], [9.806, 7.397, 21.842], [0.747, 7.443, 25.605], [5.958, 9.187, 23.639], [2.119, 3.941, 24.123], [2.12, 0.44, 24.125], [9.162, 9.151, 16.248], [5.96, 4.097, 13.364], [4.04, 9.831, 14.097], [10.174, 0.637, 18.852], [8.079, 5.94, 16.138], [1.194, 4.374, 16.674], [6.103, 8.67, 15.938], [7.509, 10.463, 17.999], [2.962, 8.369, 11.698], [0.075, 1.821, 13.974], [1.809, 2.159, 20.128], [4.681, 3.506, 16.741], [4.796, 8.378, 14.48], [4.723, 1.833, 16.773], [4.926, 4.151, 15.025], [8.136, 0.604, 14.853], [2.541, 0.58, 18.227], [9.814, 0.335, 14.836], [9.578, 5.795, 19.95], [8.131, 4.255, 16.389], [7.594, 8.987, 17.018], [7.821, 7.697, 18.186], [6.985, 9.148, 20.15], [4.58, 4.308, 12.361], [4.184, 6.987, 13.358], [1.605, 9.3, 19.87], [1.157, 3.994, 18.36], [0.544, 4.323, 13.041], [2.504, 3.442, 15.978], [3.248, 7.218, 18.282], [0.989, 10.333, 17.944], [0.558, 0.564, 16.35]]}, "structure_after_r2SCAN": {"cell_angstrom": [10.5, 10.5, 31.0], "elements": "Si O O O O O O Si O Si O O Si O Si Si O O O O O O O Si O Si Si Si O Si O O Si O Si O O O Si Si O O O O O O Si Si O O O O O O Si Si O O O O O Si Si O O O O Si O Si O Si Hf O O Hf O O Hf Hf Hf O O Hf O O Hf O O O O O O Hf Hf O O Hf O O O O O O O O Hf O O Hf O O Hf Hf O O Hf O O O O O O Hf O Hf O O O Hf O O O Hf Hf Hf Hf O O O O O Hf Hf O W O O O W O O O O O Mo W O O O O Mo O W W O O O O O O O O O W O", "tags": "11101010101011101001100101010110001111101001011000011100110100110100000121111222111222112121221211121112111222122122121122212111121221212121222211111111111111111111111111111111", "positions_angstrom": [[0.677, 5.415, 11.856], [2.37, 0.189, 10.91], [0.216, 4.762, 10.457], [4.388, 4.452, 6.228], [3.679, 7.452, 15.897], [7.135, 4.186, 6.16], [2.076, 2.297, 12.375], [8.097, 5.47, 6.536], [6.719, 2.698, 12.339], [2.338, 1.19, 5.972], [6.306, 1.465, 9.952], [5.652, 2.505, 7.605], [5.74, 7.217, 9.794], [7.046, 6.235, 10.124], [10.025, 3.334, 10.116], [0.326, 8.301, 8.597], [8.366, 8.472, 11.925], [5.387, 7.601, 8.205], [7.51, 8.94, 7.139], [6.91, 0.12, 12.083], [2.225, 5.834, 11.787], [2.685, 3.723, 7.94], [7.8, 0.941, 7.729], [0.528, 2.673, 12.708], [9.202, 10.196, 5.583], [6.119, 1.41, 11.559], [0.176, 9.542, 5.915], [2.507, 7.175, 16.967], [9.549, 5.746, 5.835], [3.078, 1.541, 11.362], [0.642, 2.599, 9.166], [5.148, 8.707, 5.943], [6.307, 1.23, 8.377], [0.181, 9.492, 7.529], [1.874, 9.19, 10.917], [8.377, 3.676, 9.891], [9.648, 8.063, 9.688], [4.479, 6.565, 10.583], [7.454, 4.92, 9.259], [5.132, 10.328, 6.2], [7.388, 3.339, 14.947], [1.743, 5.409, 6.0], [5.978, 4.854, 8.442], [6.663, 5.487, 13.354], [0.517, 6.892, 7.807], [3.277, 2.259, 9.918], [3.487, 6.82, 11.836], [0.481, 6.482, 6.233], [0.49, 7.967, 5.447], [2.345, 2.781, 5.514], [3.814, 0.568, 5.654], [6.1, 8.614, 10.564], [1.695, 8.603, 9.421], [9.881, 9.474, 13.96], [2.765, 4.144, 6.37], [6.256, 7.944, 6.875], [10.023, 2.413, 11.469], [6.16, 8.437, 13.253], [8.501, 5.274, 8.111], [4.548, 1.301, 11.969], [6.557, 0.323, 5.537], [7.849, 10.387, 6.468], [6.88, 9.02, 11.925], [10.229, 6.7, 12.051], [1.267, 0.123, 5.342], [0.426, 9.168, 11.627], [5.297, 0.058, 7.825], [2.272, 2.344, 8.685], [1.971, 1.234, 7.556], [5.749, 4.013, 7.051], [7.004, 6.656, 6.256], [9.773, 8.074, 11.325], [9.624, 1.932, 25.294], [1.622, 5.867, 16.431], [4.234, 3.927, 21.335], [0.21, 5.419, 21.534], [7.076, 1.93, 20.113], [3.226, 3.68, 25.721], [1.783, 7.179, 24.199], [4.374, 5.428, 25.287], [2.681, 7.37, 20.252], [9.487, 0.344, 21.512], [4.269, 6.995, 21.468], [9.622, 5.431, 25.303], [5.624, 5.43, 23.702], [5.666, 0.178, 25.668], [0.236, 1.924, 21.683], [1.493, 3.668, 22.073], [8.474, 7.182, 25.73], [3.884, 9.052, 20.139], [8.477, 0.188, 25.729], [1.528, 0.11, 22.062], [8.475, 3.679, 25.724], [4.372, 8.926, 25.293], [0.06, 8.923, 21.574], [0.373, 8.924, 23.718], [4.076, 1.847, 20.051], [8.003, 3.85, 20.055], [1.801, 5.446, 20.258], [0.417, 3.682, 25.667], [6.781, 7.152, 22.085], [6.209, 3.857, 17.213], [9.52, 3.47, 21.35], [2.901, 8.928, 23.905], [9.148, 8.804, 20.113], [4.305, 0.242, 21.94], [5.317, 8.929, 21.613], [8.153, 1.932, 23.905], [0.417, 0.181, 25.667], [7.039, 7.181, 24.196], [6.79, 0.18, 21.985], [3.225, 7.179, 25.72], [9.624, 8.93, 25.304], [5.509, 5.406, 21.654], [8.152, 8.933, 23.918], [2.898, 5.429, 23.904], [7.936, -0.007, 20.169], [0.38, 1.93, 23.712], [6.705, 5.433, 20.035], [6.765, 3.683, 22.036], [0.372, 5.434, 23.716], [2.904, 1.928, 23.911], [5.666, 3.686, 25.668], [2.7, 3.548, 20.042], [3.226, 0.177, 25.724], [5.529, 1.933, 21.514], [9.98, 3.76, 15.998], [1.386, 8.35, 17.132], [3.673, 3.918, 18.235], [7.04, 0.182, 24.201], [1.499, 7.298, 22.006], [8.151, 5.432, 23.914], [5.665, 7.176, 25.663], [8.039, 7.149, 20.406], [7.037, 3.682, 24.196], [2.874, 0.264, 20.462], [4.372, 1.929, 25.3], [8.512, 3.454, 18.179], [5.626, 1.936, 23.717], [9.512, 7.139, 21.901], [0.416, 7.181, 25.677], [5.626, 8.925, 23.71], [1.788, 3.679, 24.195], [1.789, 0.178, 24.197], [9.286, 9.078, 16.534], [5.838, 3.996, 13.413], [3.986, 9.612, 14.307], [10.023, 0.251, 18.768], [8.037, 5.736, 16.252], [1.122, 4.117, 16.665], [6.231, 8.484, 15.885], [7.32, 10.229, 18.092], [2.968, 8.344, 11.711], [-0.017, 1.78, 13.946], [1.518, 1.914, 20.174], [4.554, 3.236, 16.784], [4.824, 8.17, 14.527], [4.69, 1.574, 16.872], [4.779, 3.814, 15.023], [8.158, 0.653, 15.274], [2.354, 0.256, 18.334], [9.792, 0.337, 14.92], [9.293, 5.541, 20.02], [8.022, 4.046, 16.445], [7.618, 8.81, 17.083], [7.707, 7.496, 18.236], [6.666, 8.884, 20.205], [4.496, 4.249, 12.37], [4.118, 6.872, 13.359], [1.304, 8.945, 19.905], [1.043, 3.777, 18.36], [0.503, 4.281, 13.033], [2.41, 3.121, 16.014], [3.133, 6.869, 18.389], [0.844, 10.019, 17.856], [0.66, 0.44, 16.287]]}, "run_times": ["melt and quench of 2 cells with the learned potential PET-MAD, 64 runs (176 atoms): 2,081 to 5,469 s each on 4 vCPUs (AMD EPYC, Intel Xeon).", "r²SCAN relaxation, 127 runs (176 atoms): 154 to 815 s each on 16 vCPUs (AMD EPYC, Intel Xeon).", "HSE06 single point, 4 runs (176 atoms): 682 to 804 s each on 16 vCPUs (AMD EPYC, Intel Xeon)."]}